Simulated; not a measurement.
{"material": "amorphous SrTiO₃", "defect": "Sr vacancy", "method": "These results are calculated by density functional theory, in the hybrid HSE06 unless a key names another functional. The film is modelled by 6 periodic cells, with no surface, which were chosen from 8 for a low energy and a wide gap. First the learned potential PET-MAD-S 1.6 quenched them from the melt at about 60 K/ps, with springs to keep hot anions from pairing. r²SCAN then aged each by keeping whichever of over 100 local disturbances lowered it, and r²SCAN+rVV10 relaxed it to zero stress. Plain r²SCAN then relaxed its atoms once more. Each site is a random Sr atom of a cell. The film only relaxes about the defect, and isn't melted or annealed with it. The search can move the defect by a bond or more, and to another place at each charge. Our plane-wave PAW DFT code relaxed each charge at fixed volume and spin, first in r²SCAN (500 eV) from distorted starts and from the neighbouring charges' structures, and then in HSE06 (450 eV) from the best of those, at Γ. Spin–orbit coupling and zero-point motion are left out. Charged cells have Kumagai and Oba's correction, and vertical levels that of Gake et al., both in our own code, with the film's dielectric constants from perturbation theory in r²SCAN, at Γ in one to three of its cells.", "known_error": "In our tests, mostly on vacancies, H and main-group guests in oxides and nitrides, a site's thermodynamic level in HSE06 moved by 0.05 eV in VASP at the same structures (root mean square), by 0.2 in a cell four times as large, and by 0.2 with 60% more starts, which moved a mean of six sites by 0.1. Most hardly moved, and a few by 1 eV or more. Those starts moved HSE06's vertical levels by 0.4 eV, and formation energies in both HSE06 and r²SCAN by 0.2, apart from two sites in Si₃N₄. Where we compared them, HSE06's gaps of such cells lay from about 1.5 eV under measured ones (SiO₂ and AlN) to about 1 over (Nb₂O₅), so whether a level near an edge is in a real film's gap isn't settled.", "check_against_measurements": "In HSE06, eleven vertical levels in amorphous oxides were 0.9 eV from measured absorption, photoemission and detrapping energies (root mean square), which misses our bar of 0.6, though an absorption also has the attraction that these leave out. The error in a change was 1.2 eV, against 2.1 for predicting none. HSE06's thermodynamic levels in two silicate glasses failed against redox potentials in melts: under 80% of pairs were in order, and changes were worse than predicting none. A melt compensates each charge and these cells don't, and the errors follow the defect's charge, by about 1 eV for each unit.", "definitions": "A level is the Fermi level at which two relaxed charges are equal in energy, whatever barrier lies between them. A vertical level keeps the atoms of its first charge, and has no attraction between electron and hole. Each method's edges are its own highest filled and lowest empty levels of the same cell with nothing added. They can be tail states, and they and the film's own traps can lie on the miscoordinated atoms that a fast quench leaves. U is the level at which a charge gains an electron less that at which it loses one. It is given only at sites where every carrier is on or beside the defect, so its mean needn't be the difference of the mean levels. A carrier counts as spread if under about half of it lies in a sphere of 15 atoms' volume. So small a cell can't hold a shallow, hydrogen-like state. A state with no unpaired electron is spin-restricted. Each method has its own state of each charge, which is the lowest that it found, except that one with a spread carrier has to be 0.7 eV lower to count, and one with a carrier trapped elsewhere 0.5 eV. Charges that weren't tried can be lower, as the film itself can trap further carriers. A bond is any contact within 0.45 Å of the covalent radii's sum that no third atom bridges at over 80°. Formation energies have the Fermi level at the method's own valence edge, and exchange atoms with fcc Sr. They leave out what the glass itself gained, where undoing the defect shows a gain. That as first relaxed is of the vacancy where it was made, with no search. An atom's spin or share is that in its Voronoi cell.", "charges_tried": ["0", "−1", "−2"], "site": "1 of 6", "place_angstrom": [4.73, 6.64, 2.34], "bonds_of_the_Sr_that_was_there_in_r2scan": "O at 2.38, O at 2.46, O at 2.46, O at 2.54, O at 2.56, O at 2.72 Å", "the_host_cells_atoms_by_number_of_bonds_in_r2scan": {"O": {"2": 1, "3": 10, "4": 48, "5": 4}, "Sr": {"5": 1, "6": 8, "7": 9, "8": 2, "9": 1}, "Ti": {"4": 3, "5": 17, "6": 1}}, "structure_before_relaxing_made_from_the_r2scan_host": {"lattice_angstrom": [[11.994, 0.197, -0.07], [0.201, 11.336, -0.005], [-0.07, -0.004, 11.372]], "positions_angstrom": {"O1": [6.09, 8.3, 1.31], "O2": [8.15, 10.13, 2.03], "O3": [11.66, 6.28, 7.57], "O4": [7.98, 3.08, 9.49], "O5": [3.28, 1.08, 1.84], "O6": [11.63, 4.36, 5.38], "O7": [2.01, 10.99, 9.02], "O8": [2.81, 3.85, 11.35], "O9": [4.29, 8.59, 3.77], "O10": [4.57, 6.21, 6.35], "O11": [7.09, 2.88, 3.78], "O12": [4.93, 10.62, 11.41], "O13": [2.31, 11.49, 6.18], "O14": [8.12, 6.04, 11.34], "O15": [1.12, 10.56, 0.79], "O16": [10.09, 4.33, 10.76], "O17": [11.24, 0.11, 7.97], "O18": [6.34, 3.1, 7.26], "O19": [0.9, 2.16, 8.48], "O20": [9.25, 8.57, 6.23], "O21": [9.56, 2.93, 4.23], "O22": [7.79, 4.93, 5.82], "O23": [4.37, 6.12, -0.12], "O24": [10.22, 0.07, 12.96], "O25": [8.97, 10.88, 7.54], "O26": [0.01, 1.77, 0.14], "O27": [7.5, 10.69, 4.61], "O28": [1.39, 10.62, 3.68], "O29": [10.06, -0.73, 5.0], "O30": [4.81, 1.34, 4.69], "O31": [5.45, 10.7, 2.8], "O32": [4.74, 3.23, 2.61], "O33": [8.25, 8.43, 8.92], "O34": [5.12, 7.76, 8.53], "O35": [9.58, 11.14, 10.25], "O36": [4.48, 2.45, 9.77], "O37": [12.39, 13.31, 2.86], "O38": [6.13, 3.93, 0.17], "O39": [0.68, 5.22, 2.01], "O40": [6.35, 1.45, 1.65], "O41": [8.4, 3.33, 1.28], "O42": [7.12, 8.16, 4.42], "O43": [5.22, 9.85, 6.03], "O44": [9.83, 8.31, 3.54], "O45": [2.27, 2.15, 4.55], "O46": [6.62, 10.97, 8.75], "O47": [-0.22, 1.33, 5.84], "O48": [4.57, 4.8, 8.81], "O49": [4.4, 1.14, 7.47], "O50": [8.0, 5.59, 8.46], "O51": [9.63, 3.23, 7.26], "O52": [2.21, 7.55, 1.83], "O53": [7.51, 9.99, 11.02], "O54": [2.61, 8.08, 7.53], "O55": [3.04, 5.38, 3.61], "O56": [10.24, 8.73, 0.45], "O57": [9.45, 5.47, 3.42], "O58": [0.33, 7.6, 9.86], "O59": [11.9, 8.99, 7.14], "O60": [0.78, 7.37, 4.32], "O61": [3.47, 3.27, 6.62], "O62": [6.75, 5.18, 2.92], "O63": [2.16, 5.92, 8.65], "Sr64": [9.96, 6.74, 9.65], "Sr65": [6.41, 1.33, 10.59], "Sr66": [5.03, 4.28, 4.93], "Sr67": [2.3, 3.32, 2.38], "Sr68": [2.48, 8.97, 5.35], "Sr69": [6.99, 7.32, 6.85], "Sr70": [1.75, 6.1, 11.19], "Sr71": [6.67, 0.59, 6.54], "Sr72": [11.78, 9.18, 2.56], "Sr73": [-0.04, 9.91, 10.06], "Sr74": [8.47, 0.95, 3.17], "Sr75": [4.3, 10.08, 8.4], "Sr76": [3.23, 9.9, 1.84], "Sr77": [10.38, 2.11, 9.43], "Sr78": [2.38, 1.46, 10.65], "Sr79": [1.27, 4.2, 7.23], "Sr80": [10.74, 3.95, 1.96], "Sr81": [6.41, 7.42, 10.43], "Sr82": [8.27, 7.2, 2.15], "Sr83": [10.73, 6.7, 5.3], "Ti84": [4.41, 4.39, 10.7], "Ti85": [0.86, 7.32, 8.16], "Ti86": [8.32, 4.26, 11.03], "Ti87": [5.77, 9.5, 4.38], "Ti88": [11.96, 0.8, 1.38], "Ti89": [1.63, 6.36, 3.08], "Ti90": [0.91, 0.54, 7.72], "Ti91": [4.81, 1.26, 2.72], "Ti92": [3.47, 1.47, 5.9], "Ti93": [6.34, 10.05, 1.13], "Ti94": [9.3, 10.22, 0.55], "Ti95": [7.97, 4.0, 7.76], "Ti96": [8.2, 10.2, 9.12], "Ti97": [0.95, 0.9, 4.45], "Ti98": [10.62, 2.98, 5.68], "Ti99": [3.86, 6.63, 7.9], "Ti100": [8.18, 4.41, 4.14], "Ti101": [8.75, 9.27, 4.61], "Ti102": [10.47, 10.13, 6.71], "Ti103": [6.5, 3.46, 2.02], "Ti104": [4.69, 3.03, 8.06]}}, "gap_in_hse06_ev": 4.8, "gap_in_r2scan_ev": 3.48, "levels": [{"charges": "0/−1", "above_valence_edge_in_hse06_ev": 2.45, "below_conduction_edge_in_hse06_ev": 2.35, "above_valence_edge_in_r2scan_ev": 1.41}, {"charges": "−1/−2", "above_valence_edge_in_hse06_ev": 1.21, "below_conduction_edge_in_hse06_ev": 3.59, "above_valence_edge_in_r2scan_ev": 0.52}, {"charges": "0/−2", "above_valence_edge_in_hse06_ev": 1.83, "below_conduction_edge_in_hse06_ev": 2.97, "above_valence_edge_in_r2scan_ev": 0.96}], "vertical_levels": [{"from_charge": "−1", "to_charge": "−2", "above_valence_edge_in_hse06_ev": 3.18, "below_conduction_edge_in_hse06_ev": 1.62}], "u_by_charge_in_hse06_ev": {"−1": -1.24}, "neutral_formation_energy_as_first_relaxed_in_r2scan_ev": 7.79, "states_in_hse06": [{"charge": "0", "unpaired_electrons": 0, "carriers": "on or beside the defect", "lowest_of_the_charges_tried_at_fermi_levels": "below 1.83 eV", "formation_energy_in_r2scan_ev": 7.42, "Sr_atoms_that_moved_over_1.2_angstrom_and_may_have_moved_the_defect": 3, "new_bonds_between_anions": ["O1–O23 at 1.46 Å"], "other_minima": [{"uncorrected_energy_over_this_in_hse06_ev": 0.17, "unpaired_electrons": 0}, {"uncorrected_energy_over_this_in_hse06_ev": 0.46, "unpaired_electrons": 0, "carriers": "some trapped elsewhere in the film"}], "unpaired_electrons_tried_in_either_method": [0, 2], "starts": {"HSE06": 3, "r²SCAN": 29}, "largest_force_ev_per_angstrom": 0.031, "relaxed_positions_of_atoms_that_moved_over_0.15_angstrom": {"O1": [3.96, 6.85, 0.61], "O2": [7.67, 9.28, 1.3], "O3": [11.33, 6.03, 7.97], "O4": [8.49, 3.58, 9.49], "O6": [11.77, 4.36, 5.1], "O7": [2.03, 11.63, 8.81], "O10": [3.92, 6.65, 6.4], "O11": [7.38, 2.6, 3.34], "O12": [5.07, 10.04, 11.27], "O13": [2.39, 11.59, 6.03], "O14": [7.86, 6.26, 11.2], "O15": [1.26, 10.8, 0.51], "O16": [10.29, 4.99, 11.13], "O17": [11.44, -0.04, 7.56], "O18": [6.58, 3.01, 7.71], "O19": [0.5, 2.55, 7.41], "O20": [8.98, 8.5, 6.46], "O21": [9.56, 2.81, 4.63], "O22": [7.61, 4.72, 5.79], "O23": [4.01, 6.25, -0.72], "O24": [10.16, -0.19, 12.9], "O26": [-0.19, 1.84, -0.13], "O27": [7.57, 10.6, 4.46], "O28": [1.51, 10.43, 3.71], "O29": [10.02, -1.02, 5.06], "O30": [4.86, 0.99, 4.56], "O31": [5.53, 10.58, 2.61], "O32": [4.85, 3.07, 2.62], "O33": [7.64, 8.69, 9.21], "O34": [4.9, 7.95, 8.65], "O35": [9.91, 9.94, 10.13], "O36": [4.39, 2.55, 9.65], "O37": [12.44, 13.09, 2.55], "O38": [5.82, 4.04, 0.15], "O39": [0.67, 5.12, 2.17], "O40": [6.1, 1.21, 1.21], "O41": [8.31, 3.49, 1.03], "O42": [6.92, 8.08, 4.53], "O43": [5.37, 9.85, 6.1], "O44": [9.65, 8.07, 3.79], "O46": [6.62, 11.31, 8.78], "O47": [-0.27, 1.12, 5.35], "O48": [4.51, 4.85, 8.65], "O49": [4.42, 1.26, 7.31], "O50": [8.17, 5.88, 8.15], "O51": [9.81, 3.62, 7.16], "O52": [1.62, 7.73, 2.18], "O53": [7.89, 11.13, 11.06], "O54": [2.26, 8.26, 7.94], "O55": [2.82, 5.43, 3.86], "O56": [10.15, 8.39, 0.94], "O57": [9.4, 5.24, 3.54], "O58": [0.28, 7.54, 10.03], "O59": [11.47, 8.7, 7.46], "O60": [0.62, 7.11, 4.77], "O61": [3.9, 3.39, 6.25], "O63": [1.97, 5.79, 8.46], "Sr64": [9.73, 7.32, 9.75], "Sr65": [6.77, 1.96, 10.29], "Sr66": [5.01, 6.2, 4.23], "Sr67": [2.49, 3.45, 2.42], "Sr68": [2.51, 8.86, 5.54], "Sr69": [6.75, 7.61, 7.15], "Sr70": [1.59, 6.2, 11.5], "Sr72": [11.61, 9.15, 2.94], "Sr73": [0.36, 9.93, 9.66], "Sr74": [9.0, 0.8, 3.53], "Sr75": [4.38, 10.36, 8.45], "Sr76": [3.21, 9.62, 1.86], "Sr77": [11.17, 3.76, 9.19], "Sr78": [2.46, 1.46, 10.84], "Sr79": [1.93, 4.7, 6.17], "Sr81": [5.93, 7.66, 10.77], "Sr82": [8.36, 7.0, 2.15], "Sr83": [10.43, 6.45, 5.65], "Ti84": [4.26, 4.29, 10.53], "Ti85": [0.6, 7.08, 8.35], "Ti86": [8.55, 4.62, 11.02], "Ti88": [11.82, 0.79, 1.02], "Ti89": [1.39, 6.35, 3.3], "Ti90": [0.91, 0.78, 7.34], "Ti92": [3.61, 1.6, 5.69], "Ti93": [6.45, 10.64, 0.91], "Ti94": [9.4, 9.91, 0.5], "Ti95": [8.13, 4.24, 7.65], "Ti96": [8.1, 10.38, 9.24], "Ti97": [1.08, 0.8, 4.21], "Ti98": [11.0, 3.01, 5.83], "Ti99": [3.55, 6.86, 8.11], "Ti100": [8.19, 4.12, 4.2], "Ti101": [8.63, 9.07, 4.8], "Ti102": [10.39, 10.04, 6.84], "Ti104": [4.79, 3.14, 7.88]}}, {"charge": "−1", "unpaired_electrons": 1, "carriers": "on or beside the defect", "formation_energy_in_r2scan_ev": 8.83, "correction_included_in_hse06_ev": 0.35, "Sr_atoms_that_moved_over_1.2_angstrom_and_may_have_moved_the_defect": 2, "atoms_with_most_spin": [{"atom": "O9", "spin": 0.64, "from_where_the_vacancy_was_made_angstrom": 3.2, "bonds": "Ti at 1.90, Sr at 2.45, Sr at 2.72 Å"}, {"atom": "O43", "spin": 0.41, "from_where_the_vacancy_was_made_angstrom": 5.0, "bonds": "Ti at 1.84, Sr at 2.63, Sr at 2.65, Sr at 2.81 Å"}], "other_minima": [{"uncorrected_energy_over_this_in_hse06_ev": -0.16, "unpaired_electrons": 1, "carriers": "some trapped elsewhere in the film"}], "unpaired_electrons_tried_in_either_method": [1], "starts": {"HSE06": 4, "r²SCAN": 19}, "largest_force_ev_per_angstrom": 0.024, "relaxed_positions_of_atoms_that_moved_over_0.15_angstrom": {"O1": [6.22, 8.43, 0.87], "O3": [11.1, 6.1, 8.04], "O4": [8.51, 3.51, 9.62], "O6": [11.7, 4.38, 5.1], "O7": [2.05, 11.59, 8.8], "O8": [2.64, 3.73, 11.32], "O9": [4.15, 9.06, 4.41], "O10": [3.7, 6.38, 6.45], "O11": [7.13, 2.75, 3.7], "O12": [4.84, 10.66, 11.21], "O13": [2.34, 11.55, 6.02], "O15": [1.35, 10.73, 0.56], "O16": [10.47, 4.72, 11.29], "O17": [11.5, -0.11, 7.52], "O18": [6.58, 2.97, 7.78], "O19": [0.5, 2.55, 7.4], "O20": [9.02, 8.53, 6.25], "O21": [9.56, 2.86, 4.49], "O22": [7.49, 4.8, 5.89], "O23": [3.88, 6.1, -0.75], "O24": [10.32, -0.05, 12.78], "O26": [-0.05, 1.68, -0.32], "O29": [10.08, -0.95, 4.97], "O30": [4.87, 0.85, 4.6], "O31": [5.49, 10.57, 2.61], "O32": [4.77, 3.15, 2.81], "O33": [7.68, 8.57, 9.05], "O34": [4.91, 7.77, 8.51], "O35": [9.89, 10.05, 10.07], "O37": [12.57, 13.23, 2.51], "O38": [5.75, 4.1, 0.25], "O40": [6.28, 1.49, 1.51], "O42": [6.96, 8.32, 4.34], "O43": [5.48, 9.8, 6.19], "O44": [9.7, 8.13, 3.66], "O46": [6.74, 11.3, 8.74], "O47": [-0.3, 1.18, 5.34], "O48": [4.39, 4.71, 8.58], "O50": [7.82, 5.81, 8.36], "O51": [9.72, 3.57, 7.17], "O52": [1.94, 7.68, 2.0], "O53": [7.71, 10.75, 11.04], "O54": [2.23, 8.14, 8.07], "O55": [2.84, 5.31, 3.87], "O56": [10.01, 8.44, 0.84], "O57": [9.29, 5.4, 3.63], "O58": [0.17, 7.58, 10.02], "O59": [11.63, 8.61, 7.12], "O60": [0.65, 7.22, 4.53], "O61": [3.97, 3.28, 6.23], "O63": [1.76, 5.67, 8.49], "Sr64": [9.7, 7.3, 9.92], "Sr65": [6.7, 1.75, 10.46], "Sr66": [4.99, 5.0, 4.73], "Sr68": [2.1, 8.88, 5.75], "Sr69": [6.77, 7.6, 6.93], "Sr70": [1.52, 6.1, 11.37], "Sr71": [6.88, 0.75, 6.56], "Sr72": [11.65, 9.12, 2.74], "Sr73": [0.33, 9.99, 9.73], "Sr74": [8.53, 0.95, 3.02], "Sr75": [4.54, 10.24, 8.61], "Sr76": [3.19, 9.8, 1.98], "Sr77": [11.22, 3.7, 9.2], "Sr78": [2.74, 1.21, 10.86], "Sr79": [1.87, 4.51, 6.23], "Sr80": [10.83, 4.04, 2.43], "Sr81": [6.1, 6.93, 10.39], "Sr82": [8.04, 7.19, 2.19], "Sr83": [10.52, 6.62, 5.53], "Ti84": [4.15, 4.32, 10.55], "Ti85": [0.49, 7.04, 8.36], "Ti86": [8.73, 4.41, 11.23], "Ti87": [5.89, 9.81, 4.4], "Ti88": [11.98, 0.85, 1.0], "Ti89": [1.58, 6.39, 3.21], "Ti90": [0.92, 0.77, 7.37], "Ti92": [3.61, 1.46, 5.71], "Ti93": [6.34, 10.16, 0.88], "Ti94": [9.4, 10.06, 0.58], "Ti95": [8.05, 4.21, 7.79], "Ti97": [1.03, 0.85, 4.21], "Ti98": [10.87, 3.02, 5.79], "Ti99": [3.48, 6.69, 8.16], "Ti100": [8.13, 4.22, 4.28]}}, {"charge": "−2", "unpaired_electrons": 0, "lowest_of_the_charges_tried_at_fermi_levels": "above 1.83 eV", "formation_energy_in_r2scan_ev": 9.35, "correction_included_in_hse06_ev": 0.85, "Sr_atoms_that_moved_over_1.2_angstrom_and_may_have_moved_the_defect": 2, "unpaired_electrons_tried_in_either_method": [0, 2], "starts": {"HSE06": 2, "r²SCAN": 13}, "largest_force_ev_per_angstrom": 0.012, "relaxed_positions_of_atoms_that_moved_over_0.15_angstrom": {"O1": [6.19, 8.43, 0.88], "O3": [11.09, 6.07, 8.02], "O4": [8.52, 3.51, 9.59], "O6": [11.69, 4.37, 5.09], "O7": [2.05, 11.58, 8.78], "O8": [2.62, 3.7, 11.3], "O9": [4.12, 8.94, 4.1], "O10": [3.7, 6.43, 6.42], "O11": [7.16, 2.72, 3.65], "O12": [4.86, 10.68, 11.19], "O13": [2.35, 11.54, 5.99], "O15": [1.37, 10.74, 0.51], "O16": [10.49, 4.75, 11.25], "O17": [11.49, -0.12, 7.51], "O18": [6.59, 2.95, 7.76], "O19": [0.5, 2.53, 7.37], "O20": [8.99, 8.52, 6.29], "O21": [9.57, 2.84, 4.46], "O22": [7.5, 4.76, 5.86], "O23": [3.82, 6.09, -0.75], "O24": [10.33, -0.09, 12.8], "O26": [-0.11, 1.68, -0.32], "O29": [10.06, -0.99, 4.96], "O30": [4.83, 0.84, 4.6], "O31": [5.54, 10.61, 2.59], "O32": [4.77, 3.15, 2.81], "O33": [7.65, 8.58, 9.09], "O34": [4.88, 7.77, 8.55], "O35": [9.9, 10.03, 10.06], "O37": [12.58, 13.22, 2.49], "O38": [5.72, 4.13, 0.25], "O39": [0.71, 5.16, 2.15], "O40": [6.27, 1.53, 1.47], "O42": [6.9, 8.23, 4.43], "O43": [5.55, 9.84, 6.28], "O44": [9.64, 8.11, 3.68], "O46": [6.74, 11.33, 8.77], "O47": [-0.31, 1.15, 5.31], "O48": [4.39, 4.72, 8.57], "O50": [7.83, 5.8, 8.33], "O51": [9.72, 3.54, 7.14], "O52": [1.85, 7.65, 1.94], "O53": [7.73, 10.78, 11.04], "O54": [2.21, 8.14, 8.04], "O55": [2.84, 5.32, 3.84], "O56": [10.02, 8.42, 0.83], "O57": [9.31, 5.37, 3.6], "O58": [0.16, 7.55, 9.99], "O59": [11.58, 8.59, 7.14], "O60": [0.65, 7.2, 4.53], "O61": [4.0, 3.32, 6.2], "O63": [1.75, 5.66, 8.44], "Sr64": [9.69, 7.3, 9.89], "Sr65": [6.72, 1.77, 10.45], "Sr66": [5.0, 5.08, 4.7], "Sr68": [2.32, 8.82, 5.65], "Sr69": [6.75, 7.64, 6.97], "Sr70": [1.45, 6.05, 11.36], "Sr71": [6.82, 0.65, 6.52], "Sr72": [11.59, 9.13, 2.81], "Sr73": [0.34, 9.96, 9.69], "Sr74": [8.54, 0.87, 3.06], "Sr75": [4.57, 10.25, 8.58], "Sr76": [3.23, 9.72, 1.95], "Sr77": [11.21, 3.67, 9.17], "Sr78": [2.78, 1.17, 10.85], "Sr79": [1.87, 4.51, 6.18], "Sr80": [10.82, 3.99, 2.39], "Sr81": [6.05, 6.92, 10.42], "Sr82": [8.01, 7.19, 2.19], "Sr83": [10.49, 6.61, 5.51], "Ti84": [4.12, 4.31, 10.54], "Ti85": [0.47, 7.03, 8.32], "Ti86": [8.74, 4.42, 11.2], "Ti87": [5.7, 9.68, 4.49], "Ti88": [11.98, 0.83, 0.98], "Ti90": [0.92, 0.74, 7.34], "Ti92": [3.6, 1.5, 5.7], "Ti93": [6.35, 10.16, 0.89], "Ti94": [9.41, 10.04, 0.57], "Ti95": [8.05, 4.2, 7.75], "Ti97": [1.04, 0.83, 4.19], "Ti98": [10.87, 3.0, 5.76], "Ti99": [3.46, 6.7, 8.15], "Ti100": [8.13, 4.2, 4.24], "Ti101": [8.61, 9.19, 4.64], "Ti102": [10.41, 9.98, 6.7]}}]}